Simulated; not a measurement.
{"formula": "Ce5Mg41", "space_group": "I4/m", "property": "a calculation that gave no result", "of": {"calculation": "small strains"}, "method": {"name": "small strains, for the crystal as relaxed in r²SCAN", "program": "The DFT code for the ground state"}, "notes": ["The remaining notes are on the crystal's structure and ground state.", "r²SCAN leaves the 4f electron of trivalent Ce at the Fermi level, which can make an insulator a metal. A partly filled 4f shell has several states in r²SCAN, and a calculation can end in one that is up to 0.1 eV per atom above the lowest.", "r²SCAN can give a metal moments that are too large, or that the real one lacks, and can choose the wrong order."], "caution": "The crystal's structure or ground state is in some doubt; see the notes after the results.", "structure": {"cell": {"a": 14.748, "c": 10.386}, "sites": [["Ce", "2a", 0, 0, 0], ["Ce", "8h", 0.2379, 0.4298, 0], ["Mg", "2b", 0, 0, 0.5], ["Mg", "8f", 0.25, 0.25, 0.25], ["Mg", "8h", 0.0116, 0.5967, 0], ["Mg", "8h", 0.1219, 0.2219, 0], ["Mg", "8h", 0.2159, 0.6607, 0], ["Mg", "16i", 0.0613, 0.7717, 0.1465], ["Mg", "16i", 0.0768, 0.1364, 0.3085], ["Mg", "16i", 0.0768, 0.3673, 0.2569]], "relaxed_in": "r²SCAN", "starting_structure": "a measured one from the Crystallography Open Database"}, "ground_state": {"method": "r²SCAN", "program": "dft", "energy_above_hull_meV_per_atom": 0, "magnetic_order": "ferromagnetic", "kind_of_order_is_decided_in_this_method": false}, "notes_on_the_results": {"notes": ["A strained cell's electrons did not reach self-consistency.", "The remaining notes are on the crystal's structure and ground state.", "The magnetic order is undecided, since the runs disagree on how the lowest states rank."]}, "run_times": {"this_calculation": ["r²SCAN relaxation in a fixed cell for the elastic constants, with its SCF unconverged, 6 runs (46 atoms, 5×5×5 k-mesh, spin-polarised): 40 to 99 min each on 16 vCPUs (Intel Xeon), summing to 6.5 h.", "r²SCAN relaxation in a fixed cell for the elastic constants (46 atoms, 5×5×5 k-mesh, spin-polarised, 5 steps): 50 min on 16 vCPUs (Intel Xeon).", "Together these used 117 vCPU-hours."]}}